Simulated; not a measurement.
{"formula": "Sr2RhAu", "space_group": "P2_1/m", "property": "orbital make-up of the electronic states", "method": {"name": "r²SCAN, with Löwdin's projections of the states", "program": "our DFT code", "known_error": "In our tests on 61 crystals, our DFT code and VASP agreed within 0.05 eV on a centre and 1 point on a share nine times in ten, but another choice of orbitals often changes a share by 10 to 60% of itself, and typically moves a centre by 0.1 eV, or by 0.3 for an early metal's d and 0.7 for a metal's p."}, "notes": ["Our DFT code projects the states on free atoms' orbitals, made orthogonal by Löwdin's method, and our own script averages over energy, so counts and shares are approximate.", "A shell's centre is the mean energy of the middle 80% of its filled states, over all its element's atoms, and its marks are the means around their 10% and 90% points. Its count includes its share of the bonds, so a formally empty shell has one too.", "Energies are from the Fermi level, and states are counted down to −12 eV. A shell may have gaps between its marks, so its centre is a mean and needn't be a level. Weight in a distant band can pull a mark far out, and the centre too.", "Densities of states are of both spins, and are converged to about 5%, except beside narrow peaks and in dips. Those at the Fermi level are averaged over about 0.1 eV, so beside a steep edge they take in its tail.", "The rest of the states lies in shells that aren't named, such as most elements' outer s, or in no orbital, as between the atoms. Most metals' empty p shells aren't projected on, so their neighbours' counts and shares take in part of that weight.", "The empty d shell of Sr is projected on for the shares, and not for the counts.", "The d shell of Sr is wide enough to take in part of the neighbours' states, so its weight at the Fermi level can be too high.", "These states are calculated without spin–orbit coupling, which would split Au 5d."], "values": {"filled_shells": {"Rh 4d": {"electrons_per_atom": 9.0, "centre_eV": -1.08, "lower_mark_eV": -2.4, "upper_mark_eV": -0.5}, "Au 5d": {"electrons_per_atom": 9.8, "centre_eV": -4.47, "lower_mark_eV": -4.7, "upper_mark_eV": -3.8}}, "states_at_the_fermi_level_per_eV_per_atom": 0.29, "mean_states_per_eV_per_atom_in_ranges_from_the_fermi_level": {"−1.5 to 0 eV": 1.68, "−0.3 to 0 eV": 0.6, "0 to 0.3 eV": 0.23, "0 to 1.5 eV": 0.43}, "shares_at_the_fermi_level_percent": {"Rh 4d": 35, "Sr 4d": 32, "Au 5d": 4, "the rest": 29}, "states_at_the_fermi_level_per_eV_per_atom_of_its_element": {"Sr 4d": 0.18, "Rh 4d": 0.4, "Au 5d": 0.046}}, "structure": {"cell": {"a": 6.059, "b": 4.482, "c": 8.589, "beta": 109.96}, "sites": [["Sr", "2e", 0.201, 0.25, 0.4245], ["Sr", "2e", 0.7202, 0.25, 0.9346], ["Rh", "2e", 0.1539, 0.25, 0.7812], ["Au", "2e", 0.6401, 0.25, 0.2855]], "relaxed_in": "r²SCAN", "starting_structure": "a calculated one from the Alexandria database"}, "ground_state": {"method": "r²SCAN", "program": "our DFT code", "energy_above_hull_meV_per_atom": 36, "magnetic_order": "none"}, "notes_on_the_results": {"notes": ["Within 1.5 eV of the Fermi level the density of states, per eV and atom and averaged over about 0.1 eV, is highest (4.03) at −1.00 eV. It stays above half of that from −1.28 to −0.83 eV. Within 1.5 eV of the Fermi level it is lowest (0.20) at +0.10 eV."]}, "run_times": {"this_property": ["Our DFT code, r²SCAN single point with density of states, 2 runs (8 atoms, 240 k-points, 1,440-point k-mesh for the density of states): 35 to 37 s each on 16 vCPUs (AMD EPYC).", "Of these, the runs added for the analysis of the shells (methods run: r²SCAN) used 9.9 vCPU-minutes.", "Of these, the runs added for the analysis of the Fermi level (methods run: r²SCAN) used 9.3 vCPU-minutes.", "A calculation may also rest on runs that weren't added for it."]}}